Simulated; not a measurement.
{"formula": "BaMg3(CO3)4", "space_group": "R32", "property": "point defect", "of": {"defect": "Cl on O's site", "site": ["O", "9e", 0.8659, 0, 0.5]}, "method": {"name": "r²SCAN supercell at one k-point, searched from several starting structures in PBEsol, corrected for its size, and set against HSE06's band edges", "program": "VASP 6.6.1, with our DFT code for the band edges and the permittivity, and pydefect 0.10.1 for the correction"}, "notes": ["The remaining notes are on the crystal's structure and ground state.", "The gap in r²SCAN is typically 20 to 30% too narrow, by our tests."], "caution": "Some of these results are doubtful; see the notes after them.", "structure": {"cell": {"a": 9.638, "c": 8.128}, "sites": [["Ba", "3a", 0, 0, 0], ["Mg", "9d", 0.5488, 0, 0], ["C", "3b", 0, 0, 0.5], ["C", "9e", 0.4496, 0, 0.5], ["O", "9e", 0.5854, 0, 0.5], ["O", "9e", 0.8659, 0, 0.5], ["O", "18f", 0.0121, 0.2164, 0.2007]], "relaxed_in": "r²SCAN", "starting_structure": "a calculated one from the Alexandria database"}, "values": {"host_band_gap_eV": 6.81, "stable_charges": [1, 0, -1], "transition_levels": [{"charges": "+1/0", "above_valence_band_eV": 3.94, "below_conduction_band_eV": 2.87}, {"charges": "0/-1", "above_valence_band_eV": 4.28, "below_conduction_band_eV": 2.53}], "formation_energy_with_fermi_level_at_valence_band_top_eV": {"+1": -0.17, "0": 3.76, "-1": 8.04}, "formation_energy_with_fermi_level_in_mid_gap_eV": 3.23, "growth_for_these_energies": {"favours_the_defect": "most", "chemical_potentials_from_elements_at_0_K_eV": {"Cl": -1.4, "O": -2.05}, "in_equilibrium_with": ["the phases into which the crystal would decompose, in its place", "elemental C", "solid BaCO₃ from the Materials Project", "solid CO₂ from the Materials Project", "solid Ba₃(CO₃)Cl₄ from the Materials Project"]}, "unpaired_electrons": {"+1": 0, "0": 1, "-1": 0}, "capture_of_a_carrier": {"charge_before": 0, "captures": "hole", "zero_phonon_line_eV": 3.94, "relaxation_energy_eV": 2.54, "mean_phonon_energy_meV": 79, "huang_rhys_factor": null, "classical_barrier_to_nonradiative_capture_eV": 0.19, "emission_peak_if_radiative_eV": 1.4, "emission_width_at_300_K_eV": 1.11}}, "ground_state": {"method": "r²SCAN", "program": "our DFT code", "energy_above_hull_meV_per_atom": 36, "magnetic_order": "none"}, "notes_on_the_results": {"notes": ["Charges from +1 to −1 were calculated, in a supercell of 80 atoms whose images lie 9.6 Å apart. There, at one mean-value k-point, away from Γ, VASP relaxed 13 defect structures with PBEsol, and then, with r²SCAN, the best at each charge that the defect held. A relaxation stops, often at its first step in the second functional, once it is predicted to gain under 4 meV more in the first or 8 meV in the second, and that gain is counted. One that runs out of steps may have up to 50 meV left. The size correction (after Kumagai and Oba) uses a static permittivity of 8 to 20 by axis. Of three sites it is on the one that is lowest at a charge of +1, by 0.66 and 0.86 eV in PBEsol. Its other charges were started only there, and on another site its levels may differ.", "Aligned by the mean electrostatic potential, HSE06's valence-band top lies 0.93 eV below r²SCAN's, and its conduction-band bottom 0.43 eV above r²SCAN's, whose gap is 5.46 eV with the supercell's settings. Unless it is said below, a deep level stays put while those edges move, so its depth changes by that edge's shift.", "At a charge of +1, it has 1 C at 1.80 Å and 2 Mg at 2.48 Å, where O had 1 C at 1.29 Å and 2 Mg at 2.15 Å. At a charge of 0, with one unpaired electron and 54% of the atoms' spin on one C, it has 1 C at 2.10 Å and 2 Mg at 2.36 Å, where O had 1 C at 1.29 Å and 2 Mg at 2.15 Å, and one C atom has moved 0.8 Å away from the defect's site. At a charge of −1, it has 2 Mg at 2.28 to 2.34 Å, 1 C at 2.51 Å and 1 O at 2.68 Å, where O had 1 C at 1.29 Å, 2 Mg at 2.15 Å and 1 O at 2.70 Å, and lies 0.4 Å off the site, and one C atom has moved 1.1 Å away from the defect's site.", "These energies put the crystal 36 meV per atom above its competing phases of other formulas, so it is taken as level with them, which narrows the chemical potentials' range or fixes them.", "At a charge of 0 the defect can capture a hole from the valence-band top, which frees 3.94 eV. The atoms then move, by 6.3 amu^½ Å in mass-weighted distance, and give 2.54 eV to phonons, so the emission peaks at 1.40 eV. Of that relaxation, 0.45 eV is the correction for the cell's size, mostly for the ions' polarisation beyond it. The motion and its forces are only those within the cell. By the forces that set off that motion, the phonons' mean energy is 79 meV, and so the Huang–Rhys factor is 32. That makes the band 1.06 eV wide at half its height in the cold, and 1.11 eV at 300 K. The two states' parabolas cross 0.19 eV up, which is the classical barrier to capture without light. Any error in HSE06's gap passes into these energies. Stiff modes rule the phonons' mean energy, and far softer ones the atoms' motion, so that Huang–Rhys factor can't be trusted. The hole is taken from its band's edge, though by this method it first traps itself in this crystal, by 1.21 eV, which would lower the zero-phonon line by as much. In our tests in GaN, this method's emission peaks were 0.15 to 0.9 eV too low.", "Cl₂ and O₂ are taken as no richer than at 1000 K and 1 bar, and all else is at 0 K. With the Fermi level less than 0.17 eV above the valence-band top its energy is below zero, so it would form until it had pushed the Fermi level back.", "Only the nearest neighbours are listed, so longer bonds may be left out. HSE06 often makes so wide a gap too narrow, by a few tenths of an eV or, in the widest, by over 2 eV, so levels may lie further from one edge or both than is given, and one just inside the true gap may be missed. The edges' error also passes into the formation energies of charged states, and of those with a shallow or localised carrier."], "on_the_method": {"known_error": "Twenty donors' levels were 0.15 eV from measured ones on average, but the seven deeper than 0.1 eV were 0.4 off and the worst 1.4; formation energies were 0.5 eV off for Schottky and Frenkel pairs, nearly all in halides, and a like calculation of neutral oxygen vacancies was 0.8 eV off."}}, "run_times": {"this_property": ["Our DFT code, r²SCAN single point (20 atoms, 54 k-points): 11 s on 4 vCPUs (AMD EPYC).", "Our DFT code, HSE06 single point with band energies (20 atoms, 3×3×3 k-mesh, bands at 4 k-points): 45 s on 16 vCPUs (AMD EPYC).", "Our DFT code, r²SCAN single point with band energies (20 atoms, 100 k-points, bands at 4 k-points): 13 s on 4 vCPUs (AMD EPYC).", "Our DFT code, r²SCAN DFPT Γ-point phonons, permittivity and Born charges with their ground state (20 atoms, 54 k-points, further k-points of its own for the field's response): 33 s on 16 vCPUs (AMD EPYC).", "pydefect, finite-size charge corrections, 14 runs: 2 to 3 s each on 4 vCPUs, summing to 31 s.", "Its runs, timed or not, include those on the perfect crystal, and any on an element, but not those behind its hull of competing phases."]}}